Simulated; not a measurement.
{"formula": "In", "space_group": "I4/mmm", "property": "relaxed structure and ground state", "method": {"name": "BLYP", "program": "dft", "in_general": "The crystal is relaxed with density functional theory in a plane-wave PAW code, using BLYP, a GGA functional, with spin. DFT starts from a learned potential's guess (PET-MAD or PET-OMat) where that lies near the starting structure, and from the starting structure too where the guess goes far. A few collinear magnetic orders are tried wherever a moment survives, and the relaxation keeps the starting symmetry unless such an order lowers it. All this is at 0 K, for perfectly ordered crystals, without zero-point energy, spin–orbit coupling, a Hubbard U or long-range dispersion forces."}, "structure": {"cell": {"a": 3.396, "c": 5.374}, "sites": [["In", "2a", 0, 0, 0]], "relaxed_in": "BLYP", "starting_structure": "a measured one from the Crystallography Open Database", "before_relaxation": {"space_group": "I4/mmm", "cell": {"a": 3.251, "c": 4.947}, "sites": [["In", "2a", 0, 0, 0]]}}, "values": {"volume_Å3_per_atom": 31.0, "density_g_per_cm3": 6.15, "formation_energy_eV_per_atom": -0.001, "band_gap_eV": 0.0, "magnetic_order": "none"}, "measured": ["Measured at an unlisted temperature: a = 3.251 Å and c = 4.947 Å (Moshopoulou et al., Acta Crystallographica B, 2006; COD 2100456). The relaxed volume is 18.5% larger."], "notes_on_the_results": {"notes": ["Relaxed In: space group I4/mmm, 1 atom in the primitive cell, 31.00 Å³ per atom, 6.15 g/cm³", "Neighbours: In has 12 In (4 at 3.40 and 8 at 3.60 Å) [cuboctahedron].", "Formation energy: −0.001 eV per atom, from tetragonal In (space group I4/mmm).", "Magnetism: no moments survive from a start with parallel spins.", "Band gap (BLYP): none, so it is a metal. The density of states at the Fermi level, averaged over about 0.1 eV, is 0.54 per eV per atom."]}, "run_times": {"this_calculation": ["BLYP single point (1 atom, 7×7×7 k-mesh, spin-polarised): 2 s on 4 vCPUs (Intel Xeon).", "BLYP relaxation, 3 runs (1 atom): from 23 s (3,456 k-points, 10 steps) to 36 s (15×15×15 k-mesh, 9 steps) on 4 vCPUs (Intel Xeon), summing to 87 s.", "BLYP single point with band energies (1 atom, 12×12×12 k-mesh, bands at 569 k-points): 9 s on 4 vCPUs (Intel Xeon).", "Together these used 6.5 vCPU-minutes."]}}